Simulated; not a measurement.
{"formula": "Y4GeO8", "space_group": "Pnma", "property": "point defect", "of": {"defect": "Mg on Y's site", "site": ["Y", "8d", 0.0975, 0.0067, 0.531]}, "method": {"name": "DD-RSH-CAM supercell at one k-point, with the atoms held where r²SCAN left them after a search in PBEsol, and corrected for its size", "program": "VASP 6.6.1, with our DFT code for the band gap and the permittivities, and pydefect 0.10.1 for the correction", "known_error": "Four deep acceptors' levels were 0.4 to 1.2 eV deeper than measured."}, "notes": ["VASP then ran DD-RSH-CAM on four of the defect's structures and on the perfect cell, with the atoms held. Those are the states that were stable in r²SCAN or might become so, and the hybrid hasn't tested any other charge. The valence-band top is the perfect cell's highest level, moved by r²SCAN's step from its k-point to the true top, and the gap of 6.4 eV is DD-RSH-CAM's by our DFT code. DD-RSH-CAM's share of exact exchange falls from 100% at short range to 27% at long range, which is the inverse of the crystal's electronic permittivity, and is half way between at 0.3 Å.", "The exact exchange is cut off at 6.9 Å, the radius of a sphere of the supercell's volume, but the nearest images lie only 8.9 Å apart. A bond's or an ion's electrons spread over an Å or two, so they partly exchange with their own copies, which lowers the valence band, and can put a level in DD-RSH-CAM too high in the gap by perhaps 0.2 eV.", "The remaining notes are on the crystal's structure and ground state.", "The gap in r²SCAN is typically 20 to 30% too narrow, by our tests."], "caution": "Some of these results are doubtful; see the notes after them.", "values": {"stable_charges": null, "transition_levels": null}, "structure": {"cell": {"a": 18.201, "b": 7.098, "c": 5.438}, "sites": [["Y", "4c", 0.0202, 0.25, 0.0251], ["Y", "4c", 0.2157, 0.25, 0.0289], ["Y", "8d", 0.0975, 0.0067, 0.531], ["Ge", "4c", 0.3205, 0.25, 0.491], ["O", "4c", 0.1215, 0.25, 0.2767], ["O", "4c", 0.1214, 0.25, 0.7764], ["O", "4c", 0.3356, 0.25, 0.8132], ["O", "4c", 0.4016, 0.25, 0.3114], ["O", "8d", 0.0095, 0.5258, 0.2575], ["O", "8d", 0.2261, 0.5557, 0.8645]], "relaxed_in": "r²SCAN", "starting_structure": "a guess, made by putting other elements into another crystal's structure, and relaxing or resizing it with learned potentials"}, "ground_state": {"method": "r²SCAN", "program": "our DFT code", "energy_above_hull_meV_per_atom": 0, "magnetic_order": "none"}, "notes_on_the_results": {"notes": ["Charges from +3 to −1 were calculated, in a supercell of 104 atoms whose images lie 8.9 Å apart. There, at one mean-value k-point, away from Γ, VASP relaxed 19 defect structures with PBEsol, and then, with r²SCAN, the best at each charge that the defect held. A relaxation stops, often at its first step in the second functional, once it is predicted to gain under 4 meV more in the first or 8 meV in the second, and that gain is counted. One that runs out of steps may have up to 50 meV left. The size correction (after Kumagai and Oba) uses a static permittivity of 11.3 to 15.3 by axis. Of three sites it is on the one that is lowest at a charge of −1, by 0.19 and 0.59 eV in PBEsol. Its other charges were started only there, and on another site its levels may differ.", "Its levels in DD-RSH-CAM aren't settled, since the exact exchange reaches too far for a supercell of this shape.", "Counting from the valence-band top, the study from r²SCAN's energies, in HSE06's gap of 5.0 eV, has (+2/+1) at 0.84 eV; (+1/−1) at 1.29 eV. That puts (+2/+1) 4.17 eV and (+1/−1) 3.72 eV below HSE06's conduction-band bottom.", "These further numbers aren't settled. By DD-RSH-CAM's own states, at +2, +1, 0 and −1, (+2/+1) lies 1.99 eV above the valence-band top, and (+1/−1) lies 2.42 eV above the valence-band top."]}, "run_times": {"this_property": ["Our DFT code, r²SCAN DFPT permittivity and Born charges with their ground state (52 atoms, 16 k-points, further k-points of its own for the field's response): 83 s on 16 vCPUs (AMD EPYC).", "Our DFT code, RPA@r²SCAN dielectric matrix at one q-point with its ground state (52 atoms, 2 k-points, 2,931 empty bands, 100 eV screening cutoff): 5.6 min on 16 vCPUs (Intel Xeon).", "Our DFT code, DD-RSH-CAM single point (52 atoms, 12 k-points): 1.9 min on 32 vCPUs (AMD EPYC).", "Our DFT code, DD-RSH-CAM's screened stand-in single point with band energies (52 atoms, 12 k-points, bands at 1 k-point): 6.2 min on 32 vCPUs (Intel Xeon).", "Our DFT code, r²SCAN single point (52 atoms, 16 k-points): 28 s on 4 vCPUs (Intel Xeon).", "Our DFT code, HSE06 single point with band energies (52 atoms, 12 k-points, bands at 1 k-point): 2.0 min on 32 vCPUs (AMD EPYC).", "Our DFT code, r²SCAN single point with band energies (52 atoms, 24 k-points, bands at 4 k-points): 14 s on 16 vCPUs (AMD EPYC).", "Our DFT code, r²SCAN DFPT Γ-point phonons, permittivity and Born charges with their ground state (52 atoms, 16 k-points, further k-points of its own for the field's response): 5.3 min on 16 vCPUs (Intel Xeon).", "pydefect, finite-size charge corrections, 23 runs: 2 to 4 s each on 4 vCPUs, summing to 64 s.", "Its runs, timed or not, include those on the perfect crystal, and the semilocal search for the defect's structures."]}}